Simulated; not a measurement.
{"material": "amorphous SiO₂/largely crystalline HfO₂ with an oxide layer of 75% Ba and 25% Cs", "family": "dipole layers between amorphous silica and largely crystalline hafnia", "design": {"dopant": "Ba", "codopant": "Cs", "share": 25}, "added_cations_1e14_per_cm2": {"Ba": 5.44, "Cs": 1.81}, "method": "Learned potentials made this structure. NEP89 quenched the two films, and PET-MAD relaxed them, and then, with every mass set to 25 u, melted the middle of the stack at 5000 K, held it at 3200 K for 4.5 ps, cooled it to 1400 K in 9 ps and then to 100 K, and relaxed it. r²SCAN at 500 eV (PAW, Γ point, dipole correction) then relaxed it for up to 12 steps, towards 0.12 eV/Å. Atoms tagged 0 stayed where the potentials put them, and those tagged 2 moved as one body. The undoped stacks' and crystalline oxides' values were calculated beforehand in the DFT code, with the same PAW files. A threshold shift is the vacuum step of a blank, which is the same stack with a layer of HfO₂, less this stack's.", "check_against_measurements": "This method missed its check: for six elements, differences between mean shifts were 0.32 V off, where 0.25 was allowed and predicting no change gives 0.44. That supports a large change's direction, and not its size. The other quantities are unchecked. No measured shift was compared for Ba. No measured shift was compared for Cs.", "limits": "There is no silicon channel, gate metal or fixed charge, and the layer was put at the interface by hand. The potentials have no explicit long-range electrostatics. PET-MAD's energies favour large dipoles more than r²SCAN's do, so it probably exaggerates differences between layers. The slab's free faces can set its gap. The melt's height is fixed by an assumed volume for each oxide, which the added thickness mostly repeats.", "note": "This is one small glass. Its step scatters from glass to glass by 0.6 to 1.2 V, depending on the layer, so only the mean of many is a prediction. A state's shares are as the DFT code divides it among the atoms, and another division would give other shares.", "zero_of_the_shifts": "The blank only adds HfO₂ to HfO₂, which should shift nothing, yet its vacuum step lies 0.26 ± 0.05 V from that of the stack with no layer, for an unknown cause. So the zero of these shifts is unsure by about that much, and those from the blank were mostly more negative than the measured ones.", "threshold_shift_of_all_cells_V": {"mean": -1.542, "standard_error": 0.089, "cells": 127, "mean_from_the_stack_with_no_layer": -1.273}, "r2SCAN": {"vacuum_step_hafnia_less_silica_eV": 2.227, "slab_gap_eV": 1.642, "highest_filled_state_shares": {"O": 0.94, "Si": 0.0, "Hf": 0.03, "Ba": 0.03, "Cs": 0.0}, "lowest_empty_state_shares": {"O": 0.6, "Si": 0.37, "Hf": 0.0, "Ba": 0.01, "Cs": 0.01}, "threshold_shift_V": -3.494, "largest_force_left_eV_per_angstrom": 0.628, "dopants": {"Ba": {"effective_coordination_number": 4.73, "oxygen_bond_angstrom": 2.623, "share_of_its_oxygens_on_Si": 0.44, "share_of_its_oxygens_on_Hf": 0.64}, "Cs": {"effective_coordination_number": 5.2, "oxygen_bond_angstrom": 3.0, "share_of_its_oxygens_on_Si": 0.92, "share_of_its_oxygens_on_Hf": 0.17}}, "Si_O_Si_bridges": 44, "oxygens_on_one_Si": 8, "O_O_bonds": 0}, "structure_from_the_learned_potentials": {"cell_angstrom": [10.5, 10.5, 30.0], "elements": "O O Si O O O O O O Si Si O Si Si Si O O O Si O O O Si O O O Si Si O O Si O O O Si O Si O O Si O O O O O Si O Si O Si Si O O Si Si Si O O O O O Si O O O O Si Si O O O O Hf O O Hf Hf O O Hf O O O Hf O O O O O O O O O Hf O O O Hf Hf O O Hf O Hf O O Hf O Hf O Hf O O O Hf O Hf Hf O O O O O Hf Hf O Hf Hf Hf Hf O O O O O O Hf O O O O Hf O O Ba O Ba Cs O Cs O O O Ba O O Ba Ba Ba", "tags": "011110111000001011111011111000010110111000100010011000110110111011010101211221211111222112112222112221111222212121111222221121121111112211222222111111111111111", "positions_angstrom": [[4.499, 5.243, 8.124], [1.884, 2.673, 9.96], [5.643, 5.043, 14.824], [1.408, 9.824, 16.242], [1.878, 9.484, 11.734], [5.368, 9.921, 7.954], [6.25, 6.592, 9.693], [8.76, 0.201, 10.187], [8.324, 6.233, 11.352], [0.792, 3.009, 8.775], [7.914, 2.068, 6.501], [8.447, 5.785, 8.634], [2.76, 0.124, 5.76], [0.438, 2.083, 5.99], [7.917, 6.648, 9.899], [2.792, 8.955, 5.347], [9.976, 8.624, 11.711], [0.455, 9.534, 9.472], [0.907, 8.446, 12.543], [8.427, 8.223, 9.618], [0.545, 8.655, 14.08], [0.823, 3.657, 5.606], [1.85, 9.054, 10.148], [5.819, 2.547, 12.384], [5.818, 1.239, 9.957], [7.737, 2.695, 10.747], [1.973, 3.317, 11.473], [3.788, 9.513, 8.148], [1.086, 4.467, 8.056], [6.609, 2.054, 5.496], [2.963, 7.455, 6.178], [1.809, 7.43, 9.996], [4.731, 3.863, 5.87], [5.1, 5.833, 16.155], [5.049, 5.486, 9.653], [4.02, 1.155, 5.342], [2.358, 6.344, 11.078], [9.454, 2.673, 14.523], [0.884, 3.047, 12.645], [8.201, 5.135, 7.177], [9.337, 1.757, 5.747], [6.716, 5.608, 6.608], [9.552, 1.484, 12.151], [8.079, 3.522, 7.205], [2.84, 0.066, 7.38], [6.01, 0.874, 8.37], [5.524, 4.01, 10.179], [5.057, 2.26, 6.028], [9.622, 5.495, 6.407], [9.062, 1.751, 10.638], [6.119, 2.638, 10.797], [3.342, 8.028, 7.655], [1.396, 0.926, 5.3], [5.08, 5.308, 6.595], [10.417, 1.991, 13.467], [0.304, 10.017, 15.126], [7.493, 1.018, 7.691], [3.37, 2.847, 12.091], [1.816, 7.056, 12.48], [1.676, 6.366, 6.194], [3.941, 6.145, 10.694], [4.441, 2.761, 13.356], [9.931, 2.69, 9.646], [4.261, 6.503, 5.797], [3.299, 9.62, 9.686], [0.78, 0.784, 14.13], [0.707, 5.04, 6.544], [9.515, 9.252, 10.231], [0.707, 1.94, 7.572], [1.726, 4.889, 11.122], [5.08, 1.998, 7.641], [4.392, 4.253, 14.026], [9.076, 4.746, 23.161], [5.495, 10.253, 20.944], [8.999, 2.231, 20.444], [3.825, 2.159, 24.266], [7.325, 2.16, 24.268], [2.209, 3.835, 17.21], [5.574, 6.108, 24.641], [1.983, 8.998, 19.471], [2.138, 10.244, 21.042], [2.061, 7.559, 20.895], [5.604, 7.528, 20.443], [9.123, 8.974, 19.504], [0.321, 8.882, 22.885], [9.078, 3.303, 24.69], [3.824, 8.881, 22.882], [3.87, 5.06, 19.082], [5.593, 2.302, 20.901], [3.829, 6.16, 22.683], [6.308, 6.131, 13.812], [9.097, 7.604, 20.957], [7.319, 8.88, 22.883], [9.069, 9.994, 23.168], [7.323, 6.161, 22.683], [9.07, 0.86, 24.641], [6.888, 2.383, 18.639], [0.335, 6.357, 20.561], [5.572, 9.998, 23.171], [7.329, 3.631, 22.875], [2.074, 3.301, 24.684], [0.275, 1.273, 20.499], [2.105, 2.277, 20.858], [5.498, 3.681, 19.429], [9.043, 5.089, 20.887], [0.325, 6.162, 22.681], [5.577, 4.748, 23.16], [5.574, 0.863, 24.647], [0.322, 7.405, 24.271], [9.012, 10.276, 21.062], [3.823, 7.406, 24.271], [7.334, 10.137, 19.042], [9.069, 8.549, 24.695], [5.628, 5.023, 21.05], [6.685, 6.648, 17.308], [0.331, 7.804, 19.011], [7.413, 6.325, 20.549], [0.323, 2.158, 24.265], [2.073, 6.106, 24.637], [3.827, 3.63, 22.873], [2.073, 0.859, 24.638], [0.321, 0.911, 22.682], [6.834, 5.19, 18.773], [7.315, 1.162, 20.45], [7.32, 7.405, 24.272], [3.724, 10.304, 18.941], [2.1, 3.717, 19.289], [2.073, 9.993, 23.166], [5.423, 9.079, 19.148], [3.806, 6.426, 20.551], [5.825, 8.481, 17.23], [3.879, 2.492, 18.973], [2.108, 5.022, 21.049], [0.284, 10.253, 19.156], [3.831, 0.911, 22.684], [2.073, 8.548, 24.694], [3.815, 1.147, 20.58], [0.644, 2.372, 18.823], [7.32, 0.911, 22.684], [0.325, 3.631, 22.871], [5.57, 8.552, 24.7], [2.077, 4.745, 23.16], [9.073, 6.108, 24.639], [5.576, 3.305, 24.686], [8.146, 4.369, 13.067], [3.572, 7.776, 18.875], [2.724, 1.571, 16.673], [5.607, 8.971, 11.402], [0.698, 5.218, 18.955], [3.96, 8.906, 15.068], [8.175, 6.461, 16.15], [4.352, 1.563, 14.386], [6.686, 3.846, 15.187], [7.392, 1.584, 16.076], [7.767, 7.529, 18.854], [9.225, 10.069, 15.392], [9.182, 3.867, 18.325], [8.279, 7.861, 14.254], [2.461, 6.108, 16.957]]}, "structure_after_r2SCAN": {"cell_angstrom": [10.5, 10.5, 30.0], "elements": "O O Si O O O O O O Si Si O Si Si Si O O O Si O O O Si O O O Si Si O O Si O O O Si O Si O O Si O O O O O Si O Si O Si Si O O Si Si Si O O O O O Si O O O O Si Si O O O O Hf O O Hf Hf O O Hf O O O Hf O O O O O O O O O Hf O O O Hf Hf O O Hf O Hf O O Hf O Hf O Hf O O O Hf O Hf Hf O O O O O Hf Hf O Hf Hf Hf Hf O O O O O O Hf O O O O Hf O O Ba O Ba Cs O Cs O O O Ba O O Ba Ba Ba", "tags": "011110111000001011111011111000010110111000100010011000110110111011010101211221211111222112112222112221111222212121111222221121121111112211222222111111111111111", "positions_angstrom": [[4.499, 5.243, 8.124], [1.962, 2.663, 9.858], [5.49, 5.532, 14.26], [1.395, 9.876, 16.262], [1.869, 9.422, 11.715], [5.368, 9.921, 7.954], [6.265, 6.553, 9.704], [8.809, 0.214, 10.117], [8.468, 6.244, 11.293], [0.792, 3.009, 8.775], [7.914, 2.068, 6.501], [8.447, 5.785, 8.634], [2.76, 0.124, 5.76], [0.438, 2.083, 5.99], [7.931, 6.646, 9.896], [2.792, 8.955, 5.347], [9.96, 8.664, 11.696], [0.456, 9.445, 9.421], [0.874, 8.423, 12.55], [8.388, 8.24, 9.604], [0.533, 8.676, 14.087], [0.823, 3.657, 5.606], [1.835, 8.977, 10.136], [5.889, 2.61, 12.348], [5.833, 1.236, 9.948], [7.766, 2.708, 10.638], [2.037, 3.225, 11.401], [3.788, 9.513, 8.148], [1.086, 4.467, 8.056], [6.609, 2.054, 5.496], [2.963, 7.455, 6.178], [1.8, 7.355, 9.999], [4.731, 3.863, 5.87], [4.91, 6.457, 15.478], [5.053, 5.458, 9.662], [4.02, 1.155, 5.342], [2.337, 6.269, 11.097], [9.534, 2.782, 14.444], [0.941, 2.836, 12.515], [8.201, 5.135, 7.177], [9.337, 1.757, 5.747], [6.716, 5.608, 6.608], [9.45, 1.405, 12.167], [8.079, 3.522, 7.205], [2.84, 0.066, 7.38], [6.01, 0.874, 8.37], [5.534, 3.983, 10.113], [5.057, 2.26, 6.028], [9.622, 5.495, 6.407], [9.06, 1.755, 10.64], [6.168, 2.654, 10.773], [3.342, 8.028, 7.655], [1.396, 0.926, 5.3], [5.08, 5.308, 6.595], [10.381, 1.962, 13.406], [0.259, 10.035, 15.168], [7.493, 1.018, 7.691], [3.441, 2.741, 11.97], [1.748, 7.011, 12.476], [1.676, 6.366, 6.194], [3.916, 6.099, 10.668], [4.514, 3.016, 13.221], [9.991, 2.686, 9.695], [4.261, 6.503, 5.797], [3.265, 9.583, 9.669], [0.726, 0.753, 14.11], [0.707, 5.04, 6.544], [9.511, 9.248, 10.19], [0.707, 1.94, 7.572], [1.728, 4.81, 11.151], [5.08, 1.998, 7.641], [4.307, 4.617, 13.486], [8.848, 5.508, 22.346], [5.28, 10.989, 20.105], [8.78, 2.977, 19.638], [3.597, 2.921, 23.451], [7.097, 2.922, 23.453], [1.993, 4.574, 16.426], [5.346, 6.87, 23.826], [1.735, 9.759, 18.487], [1.902, 10.996, 20.138], [1.839, 8.328, 19.958], [5.395, 8.282, 19.67], [8.89, 9.73, 18.685], [0.093, 9.644, 22.07], [8.85, 4.066, 23.875], [3.596, 9.643, 22.067], [3.639, 5.828, 18.296], [5.341, 3.051, 20.138], [3.601, 6.922, 21.868], [6.164, 6.548, 13.186], [8.857, 8.369, 20.154], [7.091, 9.642, 22.068], [8.841, 10.756, 22.353], [7.095, 6.924, 21.868], [8.842, 1.622, 23.826], [6.638, 3.118, 17.922], [0.1, 7.132, 19.748], [5.344, 10.76, 22.356], [7.101, 4.393, 22.06], [1.846, 4.063, 23.869], [0.066, 2.005, 19.714], [1.883, 3.054, 20.089], [5.241, 4.434, 18.684], [8.821, 5.842, 20.071], [0.097, 6.924, 21.866], [5.349, 5.51, 22.344], [5.345, 1.625, 23.832], [0.094, 8.167, 23.456], [8.77, 11.031, 20.238], [3.595, 8.168, 23.456], [7.105, 10.932, 18.181], [8.841, 9.312, 23.88], [5.393, 5.784, 20.25], [6.502, 7.31, 16.591], [0.04, 8.552, 18.197], [7.206, 7.076, 19.788], [0.095, 2.92, 23.45], [1.844, 6.868, 23.822], [3.599, 4.392, 22.058], [1.845, 1.621, 23.823], [0.093, 1.673, 21.867], [6.618, 5.908, 18.022], [7.089, 1.919, 19.696], [7.091, 8.167, 23.457], [3.568, 11.083, 18.072], [1.872, 4.506, 18.542], [1.844, 10.755, 22.351], [5.208, 9.81, 18.369], [3.577, 7.208, 19.754], [5.777, 9.219, 16.343], [3.634, 3.257, 18.199], [1.878, 5.805, 20.242], [0.01, 11.035, 18.312], [3.603, 1.673, 21.869], [1.845, 9.311, 23.879], [3.568, 1.887, 19.78], [0.464, 3.112, 18.042], [7.092, 1.673, 21.87], [0.097, 4.393, 22.056], [5.342, 9.314, 23.885], [1.849, 5.507, 22.344], [8.845, 6.87, 23.824], [5.348, 4.068, 23.871], [8.454, 4.89, 13.396], [3.448, 8.548, 18.03], [2.238, 2.24, 16.151], [5.444, 8.719, 11.425], [0.464, 5.973, 18.146], [3.748, 9.712, 14.594], [8.021, 6.891, 15.456], [4.441, 2.013, 14.456], [6.497, 4.358, 14.781], [6.855, 1.747, 15.889], [7.52, 8.275, 18.062], [9.196, 10.108, 15.417], [8.946, 4.552, 17.559], [8.059, 8.537, 13.815], [2.265, 6.848, 16.185]]}, "run_times": ["melt and quench of 2 cells with the learned potential PET-MAD, 64 runs (159 atoms): 1,975 to 6,452 s each on 4 vCPUs (AMD EPYC, Intel Xeon).", "r²SCAN relaxation, 127 runs (159 atoms): 155 to 1,009 s each on 16 vCPUs (AMD EPYC, Intel Xeon).", "HSE06 single point, 4 runs (159 atoms): 439 to 896 s each on 16 vCPUs (AMD EPYC, Intel Xeon).", "r²SCAN relaxation (159 atoms): 468 s on 16 vCPUs (AMD EPYC)."]}